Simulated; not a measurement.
{"formula": "KGe", "space_group": "I4_1/acd", "property": "electric field gradients and quadrupole couplings", "method": {"name": "r²SCAN", "program": "dft", "known_error": "In our tests on 74 crystals, 83 quadrupole couplings of various elements lay typically 10% from the measured ones, and within 25% four times in five, though small ones can be far off."}, "notes": ["The gradients are for atoms at rest. Vzz is the tensor's principal value of largest size. A coupling is the size of eQVzz/h, for the isotope's tabulated quadrupole moment Q (Stone, IAEA, INDC(NDS)-0833, 2021). A site's number counts its element's sites in the structure's order.", "The remaining notes are on the crystal's structure and ground state.", "A real form can lie above another if it is made at high pressure or temperature. DFT can also misrank two forms, as r²SCAN puts rutile above anatase, and hcp Co above bcc.", "The gap in r²SCAN is typically 20 to 30% too narrow, by our tests."], "caution": "The crystal's structure or ground state is in some doubt; see the notes after the results.", "values": {"sites": {"K1": {"Vzz_1e21_V_per_m2": -2.0, "asymmetry": 0.64, "Vzz_axis": "towards a neighbouring Ge", "isotope": "39K", "quadrupole_coupling_size_MHz": 2.91, "highest_NQR_line_MHz": 1.55}, "K2": {"Vzz_1e21_V_per_m2": 2.73, "asymmetry": 0.35, "Vzz_axis": "at right angles to c (towards a neighbouring K)", "isotope": "39K", "quadrupole_coupling_size_MHz": 3.98, "highest_NQR_line_MHz": 2.03}, "Ge": {"Vzz_1e21_V_per_m2": -3.04, "asymmetry": 0.7, "isotope": "73Ge", "quadrupole_coupling_size_MHz": 14.4, "highest_NQR_line_MHz": 2.3}}}, "structure": {"origin_choice": 2, "cell": {"a": 10.717, "c": 17.425}, "sites": [["K", "16e", 0.1404, 0, 0.25], ["K", "16f", 0.1222, 0.3722, 0.125], ["Ge", "32g", 0.0627, 0.1474, 0.4268]], "relaxed_in": "r²SCAN", "starting_structure": "a calculated one from the Materials Project"}, "ground_state": {"method": "r²SCAN", "program": "dft", "energy_above_hull_meV_per_atom": 10, "magnetic_order": "none"}, "notes_on_the_results": {"notes": ["The remaining notes are on the crystal's structure and ground state.", "The crystal lies 10 meV per atom above another structure of this formula, a measured one (COD 8102917) in space group P-43n."]}, "run_times": {"this_property": ["r²SCAN single point with electric field gradients (32 atoms, 75 k-points): 9 s on 16 vCPUs (AMD EPYC)."]}}